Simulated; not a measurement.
{"series": "XPS lines: the dangling bond left at site 124 in a stack of SiO₂ on Si(110), and in stacks of the same bonding, by the channel's share of Ge", "what_changes": "the channel's share of Ge. The atom with the hole differs too, as each member says", "about": "These values are gathered from the members' own records, and the series may have further members that aren't given here. A pair of members is compared in the methods that have both. The methods disagree on it if two put it in opposite orders, each by more than any stated margin, and it's otherwise too close to tell if one is within that margin. Signs are counted likewise. A percentage is null where the mean size is within the margin. Agreement between methods doesn't show that they're right.", "quantities": [{"quantity": "the change that the defect makes in an atom's O 1s binding energy, in eV, with the defect in charge 0", "methods_and_checks": [{"for": ["0%: a dangling bond on Si, backed by three Si (a centre of the Pb family) (built at H124), 0.8 Å into the Si from interface 2: O216, 3.3 Å from the defect's centre, with bonds to two Si"], "about": "XPS binding energies by ΔSCF in VASP 6.6.1, with plane waves to 420 eV and PAW potentials, in the screened hybrid HSE06, the meta-GGA r²SCAN and the GGA PBEsol, each self-consistent. A binding energy is the total energy with one core electron taken from one atom, less the ground state's, with the atoms held. The valence electrons relax about the hole. The hole is spherical and has no spin, and the other core electrons are frozen, so there are no multiplets, spin–orbit splittings, satellites or widths. The structures were relaxed beforehand in our DFT code's HSE06. The runs have the one k-point (¼, ¼, ¼). The electron leaves the cell, and the hole's periodic images are removed by this study's own solution of Komsa and Pasquarello's model, with the layers' calculated optical permittivities. That leaves a lone hole at its nearest interface, with the thick layer on each side going on for ever, and with any layer of under 8.5 Å between them as it is. No layer has free carriers. The defect has the lowest form that a search found near its site, from starts that were built by rule or proposed by learned potentials. It's named as it was built, and its bonds show what it became. Only a few of the added and near atoms have a hole. Most near ones were picked for a bond to an added atom or for the largest change of their potential in our DFT code, so they aren't typical. Each charge has the spin that a search for lower electronic states found in our DFT code, and keeps it with the hole. Of the charges that stayed at the defect, those given are up to three that HSE06 has lowest as the Fermi level crosses the gap of Si, with the one at its top, and the neutral one of a bare O vacancy. None under −4 was tried, and those over +4 only for some impurities and added protons. The defect's own images are removed by that model too, with static permittivities, and its cell is lined up with the clean stack at the far atoms. Each binding energy is calculated as a difference from the same line in a gas, and put on an absolute scale by the measured O 1s at 539.9 eV in H₂O (as given in Huang, J. Chem. Theory Comput., 20, 7990, 2024). A shift uses no measured value. The valence edge of Si is its bulk's, at the layer's middle in the clean stack, in each functional's own bands, and a crystal's includes spin–orbit coupling. Its distance from this cell's last filled level is our DFT code's, with r²SCAN's for PBEsol. A measurement from the Fermi level is higher by that level's height over the edge. Against measurements, this study's HSE06 values (r²SCAN's at metals) were off on average by 0.32 eV (28.4%) in 55 shifts of atoms at interfaces or defects (with the right sign in 50 of the 51 of 0.3 eV or more), 0.33 eV (12.1%) in 16 shifts between layers (with the right sign in 16 of the 16 of 0.3 eV or more) and 0.42 eV (42% of a typical shift of 1 eV) in 38 lines counted from another element's or from a metal's Fermi level. Our marks are 25% with nine right signs in ten for each of the first two groups, and 0.5 eV for the third. By those, the first misses. Without GeO₂'s values, whose miss led us to change Ge's PAW file, the first group was 0.29 eV (26.6%) off, and the first misses. 49 more measured values have no calculated one. A measured peak's assignment to a bonding is itself often inferred, and some were measured on another shell, as Ga's and Ge's 3d. Of the shifts in the first two groups, O's 12 were 0.50 eV (32.1%) off. As a test of the frozen core, HSE06's shifts between gas molecules were set against all-electron ΔSCF in PySCF: O 1s was, on average over 15 shifts, 0.02 eV (1%) off. Each value is one atom's, in one small model, and atoms of one bonding differ by a few tenths of an eV in a glass. The core is frozen but for the hole."}, {"for": ["25%: a dangling bond on Si, backed by three Si (a centre of the Pb family) (built at H124), 0.8 Å into the Si₀.₇₅Ge₀.₂₅ from interface 2: O216, 3.3 Å from the defect's centre, with bonds to two Si"], "about": "XPS binding energies by ΔSCF in VASP 6.6.1, with plane waves to 420 eV and PAW potentials, in the screened hybrid HSE06, the meta-GGA r²SCAN and the GGA PBEsol, each self-consistent. A binding energy is the total energy with one core electron taken from one atom, less the ground state's, with the atoms held. The valence electrons relax about the hole. The hole is spherical and has no spin, and the other core electrons are frozen, so there are no multiplets, spin–orbit splittings, satellites or widths. The structures were relaxed beforehand in our DFT code's HSE06. The runs have the one k-point (¼, ¼, ¼). The electron leaves the cell, and the hole's periodic images are removed by this study's own solution of Komsa and Pasquarello's model, with the layers' calculated optical permittivities. That leaves a lone hole at its nearest interface, with the thick layer on each side going on for ever, and with any layer of under 8.5 Å between them as it is. No layer has free carriers. The defect has the lowest form that a search found near its site, from starts that were built by rule or proposed by learned potentials. It's named as it was built, and its bonds show what it became. Only a few of the added and near atoms have a hole. Most near ones were picked for a bond to an added atom or for the largest change of their potential in our DFT code, so they aren't typical. Each charge has the spin that a search for lower electronic states found in our DFT code, and keeps it with the hole. Of the charges that stayed at the defect, those given are up to three that HSE06 has lowest as the Fermi level crosses the gap of Si₀.₇₅Ge₀.₂₅, with the one at its top, and the neutral one of a bare O vacancy. None under −4 was tried, and those over +4 only for some impurities and added protons. The defect's own images are removed by that model too, with static permittivities, and its cell is lined up with the clean stack at the far atoms. Each binding energy is calculated as a difference from the same line in a gas, and put on an absolute scale by the measured O 1s at 539.9 eV in H₂O (as given in Huang, J. Chem. Theory Comput., 20, 7990, 2024). A shift uses no measured value. The valence edge of Si₀.₇₅Ge₀.₂₅ is its bulk's, at the layer's middle in the clean stack, in each functional's own bands, and a crystal's includes spin–orbit coupling. Its distance from this cell's last filled level is our DFT code's, with r²SCAN's for PBEsol. A measurement from the Fermi level is higher by that level's height over the edge. Against measurements, this study's HSE06 values (r²SCAN's at metals) were off on average by 0.32 eV (28.4%) in 55 shifts of atoms at interfaces or defects (with the right sign in 50 of the 51 of 0.3 eV or more), 0.33 eV (12.1%) in 16 shifts between layers (with the right sign in 16 of the 16 of 0.3 eV or more) and 0.42 eV (42% of a typical shift of 1 eV) in 38 lines counted from another element's or from a metal's Fermi level. Our marks are 25% with nine right signs in ten for each of the first two groups, and 0.5 eV for the third. By those, the first misses. Without GeO₂'s values, whose miss led us to change Ge's PAW file, the first group was 0.29 eV (26.6%) off, and the first misses. 49 more measured values have no calculated one. A measured peak's assignment to a bonding is itself often inferred, and some were measured on another shell, as Ga's and Ge's 3d. Of the shifts in the first two groups, O's 12 were 0.50 eV (32.1%) off. As a test of the frozen core, HSE06's shifts between gas molecules were set against all-electron ΔSCF in PySCF: O 1s was, on average over 15 shifts, 0.02 eV (1%) off. Each value is one atom's, in one small model, and atoms of one bonding differ by a few tenths of an eV in a glass. The core is frozen but for the hole."}], "members": [{"member": "0%: a dangling bond on Si, backed by three Si (a centre of the Pb family) (built at H124), 0.8 Å into the Si from interface 2: O216, 3.3 Å from the defect's centre, with bonds to two Si", "HSE06": 0.01, "r²SCAN": 0.0, "PBEsol": -0.01}, {"member": "25%: a dangling bond on Si, backed by three Si (a centre of the Pb family) (built at H124), 0.8 Å into the Si₀.₇₅Ge₀.₂₅ from interface 2: O216, 3.3 Å from the defect's centre, with bonds to two Si", "HSE06": 0.0, "r²SCAN": 0.0, "PBEsol": -0.02}], "agreement": {"margin": 0.1, "all methods": {"on_each_member's_sign": {"agree": 0, "disagree": 0, "too_close_to_tell": 2}, "on_each_pair's_order": {"agree": 0, "disagree": 0, "too_close_to_tell": 1}}, "r²SCAN against HSE06": {"on_each_member's_sign": {"agree": 0, "disagree": 0, "too_close_to_tell": 2}, "on_each_pair's_order": {"agree": 0, "disagree": 0, "too_close_to_tell": 1}, "mean_difference": -0.005, "mean_absolute_difference_as_percent_of_the_mean_size": null, "mean_absolute_difference_in_changes_between_members_as_percent_of_their_mean_size": null}, "PBEsol against HSE06": {"on_each_member's_sign": {"agree": 0, "disagree": 0, "too_close_to_tell": 2}, "on_each_pair's_order": {"agree": 0, "disagree": 0, "too_close_to_tell": 1}, "mean_difference": -0.02, "mean_absolute_difference_as_percent_of_the_mean_size": null, "mean_absolute_difference_in_changes_between_members_as_percent_of_their_mean_size": null}}}]}